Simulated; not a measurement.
{"formula": "Y3Mg3IrCuAl", "space_group": "P-6", "property": "plasma frequency and Fermi velocity", "method": {"name": "r²SCAN", "program": "The DFT code and BoltzTraP2 26.3.1", "known_error": "In our tests on 28 metals, its plasma frequencies missed the measured ones by 13% in the median and were mostly too high, most of all in the magnets Fe and FeSn, at 1.7 and 2.6 times the measured."}, "notes": ["BoltzTraP2 interpolated the bands from 882 irreducible k-points. The sums over the Fermi surface are at 300 K, without spin–orbit coupling. The plasma frequency is Drude's, unscreened. All electrons are taken to have one mean free path λ, which isn't calculated. Correlations that make electrons heavier are left out."], "values": {"plasma_frequency_eV": 3.23, "rms_fermi_velocity_1e5_m_per_s": 3.22, "resistivity_times_mean_free_path_1e-16_ohm_m2": 18.5, "lowest_plasma_frequency_eV": 2.55, "highest_plasma_frequency_eV": 4.27, "resistivity_times_mean_free_path_along_best_axis_1e-16_ohm_m2": 10.9, "resistivity_times_mean_free_path_along_worst_axis_1e-16_ohm_m2": 28.7}, "structure": {"cell": {"a": 7.741, "c": 3.821}, "sites": [["Y", "3j", 0.3035, 0.064, 0], ["Mg", "3k", 0.0862, 0.6604, 0.5], ["Ir", "1b", 0, 0, 0.5], ["Cu", "1c", "1/3", "2/3", 0], ["Al", "1f", "2/3", "1/3", 0.5]], "relaxed_in": "r²SCAN", "starting_structure": "a calculated one from the Open Quantum Materials Database"}, "ground_state": {"method": "r²SCAN", "program": "dft", "energy_above_hull_meV_per_atom": 15, "magnetic_order": "none"}, "notes_on_the_results": {"notes": ["The plasma frequency is 2.55 eV in the ab plane and 4.27 along c, with a root mean square of 3.23. On their own k-mesh, these sums have 0.85 states per eV and atom at the Fermi level.", "The resistivity times λ is 28.7 × 10⁻¹⁶ Ω m² in the ab plane and 10.9 along c, with a harmonic mean of 18.5."]}, "run_times": {"this_property": ["r²SCAN single point with band energies (9 atoms, 250 k-points, bands at 56 k-points): 22 s on 4 vCPUs (AMD EPYC).", "r²SCAN single point with band energies, 6 runs (9 atoms, 250 k-points): from 14 s (bands at 126 k-points) to 29 s (bands at 882 k-points) on 16 vCPUs (AMD EPYC), summing to 2.0 min.", "BoltzTraP2, band interpolation and Boltzmann transport, 4 runs (9 atoms, 6 bands): from 7 s (56 irreducible k-points) to 12 s (882 irreducible k-points) on 4 vCPUs (AMD EPYC), summing to 35 s.", "Together these used 37 vCPU-minutes."]}}